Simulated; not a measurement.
{"formula": "Gd2TiO5", "space_group": "P2_1/c", "property": "altermagnetism and spin splitting", "method": {"name": "r²SCAN", "program": "dft", "known_error": "Its classing of a given order agreed with a second analysis for all 137 antiferromagnets in our tests, so it is as sure as the calculated order and structure."}, "notes": ["These values belong to the calculated collinear order, which may well not be the real one, and another order would have others.", "The remaining notes are on the crystal's structure and ground state.", "In a wide-gap oxide of Ti, V, Nb, Ta, Mo or W, the gap in r²SCAN is typically 0 to 15% below the measured edge of absorption, by our tests.", "r²SCAN can choose the wrong magnetic order, or give one to a crystal that really has none."], "caution": "Some of these results are doubtful; see the notes after them.", "values": {"is_altermagnet": false, "largest_spin_moment_within_a_sphere_μB": 6.85, "best_other_order_less_best_altermagnet_meV_per_magnetic_atom": -0.4}, "structure": {"cell": {"a": 9.495, "b": 7.067, "c": 6.915, "beta": 97.55}, "sites": [["Gd", "4e", 0.0316, 0.1194, 0.228], ["Gd", "4e", 0.349, 0.1442, -0.0283], ["Ti", "4e", 0.2992, 0.6027, -0.0266], ["O", "4e", 0.107, 0.6439, 0.9639], ["O", "4e", 0.1035, 0.1198, 0.9135], ["O", "4e", 0.2803, 0.0711, 0.2724], ["O", "4e", 0.3605, 0.0697, 0.6531], ["O", "4e", 0.4042, 0.6815, 0.4822]], "relaxed_in": "r²SCAN", "starting_structure": "a calculated one from the Materials Project"}, "ground_state": {"method": "r²SCAN", "program": "dft", "energy_above_hull_meV_per_atom": 48, "magnetic_order": "antiferromagnetic", "kind_of_order_is_decided_in_this_method": false}, "notes_on_the_results": {"notes": ["In the calculated order, spins are opposed in all of the Gd2–Gd2 pairs at 3.50 Å and in all of the Gd1–Gd1 pairs at 3.56 Å. An element's sites are numbered as they come in the structure. The real crystal's pattern can be another.", "It isn't an altermagnet, since an inversion takes one spin's atoms to the other's, which makes the two spins' bands the same at every k-point. Of the orders that were searched, the best altermagnet lies within 0.5 meV per Gd of it, which is too close to rank. That compares the best order of each sort on the structure and k-points of the search's rougher runs, and so leaves out what each gains by relaxing.", "The remaining notes are on the crystal's structure and ground state.", "The crystal's relaxation moved far from the starting structure.", "The crystal lies 48 meV per atom above another structure of this formula, one from the Materials Project in space group Pnma.", "The magnetic order is undecided, since the lowest states are too close to rank with confidence."]}}